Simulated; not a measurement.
{"formula": "Ca6SnO8", "space_group": "Fm-3m", "property": "point defect", "of": {"defect": "Ca on Sn's site"}, "method": {"name": "r²SCAN supercell at one k-point, searched from several starting structures in PBEsol, corrected for its size, and set against HSE06's band edges", "program": "VASP 6.6.1, with our DFT code for the band edges and the permittivity, and pydefect 0.10.1 for the correction", "known_error": "This sort of defect wasn't checked systematically, but donors' levels deeper than 0.1 eV were 0.4 eV from measured ones on average, and anion vacancies' 0.6 eV, and localised holes were up to 0.8 eV too deep; formation energies were 0.5 eV off for Schottky and Frenkel pairs, nearly all in halides, and a like calculation of neutral oxygen vacancies was 0.8 eV off."}, "notes": ["The remaining notes are on the crystal's structure and ground state.", "The gap in r²SCAN is typically 20 to 30% too narrow, by our tests."], "caution": "Some of these results are doubtful; see the notes after them.", "values": {"host_band_gap_eV": 4.9, "stable_charges": [0, -1, -2], "further_charges_may_be_stable": true, "transition_levels": [{"charges": "0/-1", "above_valence_band_eV": null, "below_conduction_band_eV": null}, {"charges": "-1/-2", "above_valence_band_eV": 2.01, "below_conduction_band_eV": 2.9, "kind": "hole localised at the defect"}], "formation_energy_with_fermi_level_at_valence_band_top_eV": {"0": null, "-1": 4.75, "-2": 6.76}, "formation_energy_with_fermi_level_in_mid_gap_eV": 1.86, "growth_for_these_energies": {"favours_the_defect": "most", "chemical_potentials_from_elements_at_0_K_eV": {"Ca": -5.34, "Sn": -4.05}, "in_equilibrium_with": ["the phases into which the crystal would decompose, in its place", "O₂ gas at 1000 K and 1 bar", "solid CaO from the Materials Project", "solid Ca₂SnO₄ from the Materials Project"]}, "opposite_growth": {"chemical_potentials_from_elements_at_0_K_eV": {"Ca": -3.31, "Sn": 0.0}, "in_equilibrium_with": ["the phases into which the crystal would decompose, in its place", "elemental Sn", "solid CaO from the Materials Project", "solid Ca₂SnO₄ from the Materials Project"], "adds_to_formation_energy_eV": 2.02}, "unpaired_electrons": {"-1": 1, "-2": 0}, "capture_of_a_carrier": {"charge_before": -1, "captures": "electron", "zero_phonon_line_eV": 2.9, "relaxation_energy_eV": 0.88, "mean_phonon_energy_meV": 51, "huang_rhys_factor": 17.1, "classical_barrier_to_nonradiative_capture_eV": 1.17, "emission_peak_if_radiative_eV": 2.02, "emission_width_at_300_K_eV": 0.57}}, "structure": {"cell": {"a": 9.521}, "sites": [["Ca", "24d", 0, 0.25, 0.25], ["Sn", "4a", 0, 0, 0], ["O", "8c", 0.25, 0.25, 0.25], ["O", "24e", 0.2208, 0, 0]], "relaxed_in": "r²SCAN", "starting_structure": "a calculated one, made by putting other elements into a structure from the Materials Project or the Crystallography Open Database and relaxing it with the learned potential PET-OMat"}, "ground_state": {"method": "r²SCAN", "program": "our DFT code", "energy_above_hull_meV_per_atom": 14, "magnetic_order": "none"}, "notes_on_the_results": {"notes": ["Charges from +2 to −2 were calculated, in a supercell of 60 atoms whose images lie 9.5 Å apart. There, at one mean-value k-point, away from Γ, VASP relaxed 18 defect structures with PBEsol, and then, with r²SCAN, the best at each charge that the defect held. A relaxation stops, often at its first step in the second functional, once it is predicted to gain under 4 meV more in the first or 8 meV in the second, and that gain is counted. One that runs out of steps may have up to 50 meV left. The size correction (after Kumagai and Oba) uses a static permittivity of 11.1.", "Aligned by the mean electrostatic potential, HSE06's valence-band top lies 0.73 eV below r²SCAN's, and its conduction-band bottom 0.29 eV above r²SCAN's, whose gap is 3.89 eV with the supercell's settings. These values leave out spin–orbit coupling, which hardly changes the ground state's gap. Unless it is said below, a deep level stays put while those edges move, so its depth changes by that edge's shift.", "The level (0/−1) isn't given: a further hole may well be held like the one before it, but this method can't show how deeply. At the level (−1/−2) the hole is localised on a single O (one with 5 Ca neighbours). Its energy is taken from the orbital that it empties, in the distorted cell with that orbital filled, since r²SCAN would spread it out, and moves with the valence-band top from r²SCAN to HSE06. It isn't known whether the defect can turn positive.", "At a charge of −2, it has 6 O at 2.32 Å, where Sn had 6 O at 2.10 Å. At a charge of −1 the defect has the localised hole. 78% of its orbital is on one O. The O's 5 bonds to Ca, of 2.33 to 2.35 Å, lengthen by between 0.07 and 0.11 Å.", "These energies put the crystal 14 meV per atom above its competing phases of other formulas, which is within the functional's error, so it is taken as level with them, which narrows the chemical potentials' range or fixes them.", "At a charge of −1 the defect can capture an electron from the conduction-band bottom, which frees 2.90 eV. The atoms then move, by 1.6 amu^½ Å in mass-weighted distance, and give 0.88 eV to phonons, so the emission peaks at 2.02 eV. Of that relaxation, 0.38 eV is the correction for the cell's size, mostly for the ions' polarisation beyond it. The motion and its forces are only those within the cell. By the forces that set off that motion, the phonons' mean energy is 51 meV, and so the Huang–Rhys factor is 17. That makes the band 0.50 eV wide at half its height in the cold, and 0.57 eV at 300 K. The two states' parabolas cross 1.2 eV up, which is the classical barrier to capture without light. Any error in HSE06's gap passes into these energies. Stiff modes rule the phonons' mean energy, so the Huang–Rhys factor is a lower bound. In our tests in GaN, this method's emission peaks were 0.15 to 0.9 eV too low.", "These further numbers aren't settled. States at a charge of +1 and 0 aren't counted, since this method can't put a further, loosely held hole on the same footing as the trapped first one. If they are counted, then by r²SCAN's own states, at +2, +1, 0, −1 and −2, without the trapped one, (+1/0) lies 0.72 eV above the valence-band top, and (0/−1) lies 1.26 eV above the valence-band top.", "By this method a hole also traps itself in the perfect crystal, by 0.58 eV, so no more than the rest of its depth binds it to the defect.", "These numbers aren't settled, and are only for information. With the Fermi level at the valence-band top, the formation energy came out at 4.53 eV or less at a charge of 0. A bound isn't a run's energy, but that of the next charge with a weakly bound carrier added.", "O₂ is taken as no richer than at 1000 K and 1 bar, and all else is at 0 K. With the Fermi level less than 1.52 eV below the conduction-band bottom its energy is below zero, so it would form until it had pushed the Fermi level back.", "Only the nearest neighbours are listed, so longer bonds may be left out. HSE06 often makes so wide a gap too narrow, by a few tenths of an eV or, in the widest, by over 2 eV, so levels may lie further from one edge or both than is given, and one just inside the true gap may be missed. The edges' error also passes into the formation energies of charged states, and of those with a shallow or localised carrier."]}, "run_times": {"this_property": ["Our DFT code, r²SCAN single point (15 atoms, 4×4×4 k-mesh): 5 s on 4 vCPUs (Intel Xeon).", "Our DFT code, HSE06 single point with band energies (15 atoms, 3×3×3 k-mesh, bands at 1 k-point): 18 s on 16 vCPUs (AMD EPYC).", "Our DFT code, r²SCAN single point with band energies (15 atoms, 5×5×5 k-mesh, bands at 4 k-points): 10 s on 4 vCPUs (AMD EPYC).", "Our DFT code, r²SCAN DFPT Γ-point phonons, permittivity and Born charges with their ground state (15 atoms, 4×4×4 k-mesh, further k-points of its own for the field's response): 35 s on 16 vCPUs (Intel Xeon).", "pydefect, finite-size charge corrections, 24 runs: 2 to 5 s each on 4 vCPUs (AMD EPYC), summing to 77 s.", "Its runs, timed or not, include those on the perfect crystal, and any on an element, but not those behind its hull of competing phases."]}}